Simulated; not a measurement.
{"formula": "YZnSn2", "space_group": "P4/mmm", "property": "plasma frequency and Fermi velocity", "method": {"name": "r²SCAN", "program": "The DFT code and BoltzTraP2 26.3.1", "known_error": "In our tests on 28 metals, its plasma frequencies missed the measured ones by 13% in the median and were mostly too high, most of all in the magnets Fe and FeSn, at 1.7 and 2.6 times the measured."}, "notes": ["BoltzTraP2 interpolated the bands from 1320 irreducible k-points. The sums over the Fermi surface are at 300 K, without spin–orbit coupling. The plasma frequency is Drude's, unscreened. All electrons are taken to have one mean free path λ, which isn't calculated. Correlations that make electrons heavier are left out.", "The remaining notes are on the crystal's structure and ground state.", "r²SCAN puts grey tin, the reference for Sn, about 0.1 eV per atom too far below white tin, the metal (against the real difference in Mehl et al., arXiv:2010.07168). So a metal's formation energy can be about 0.1 eV too high for each Sn atom, as our fit to measured intermetallics also finds, with a wide scatter. That changes its energy above the hull only where elemental Sn is a competing phase."], "caution": "The crystal's structure or ground state is in some doubt; see the notes after the results.", "values": {"plasma_frequency_eV": 7.1, "rms_fermi_velocity_1e5_m_per_s": 9.81, "resistivity_times_mean_free_path_1e-16_ohm_m2": 10.5, "lowest_plasma_frequency_eV": 6.31, "highest_plasma_frequency_eV": 7.46, "resistivity_times_mean_free_path_along_best_axis_1e-16_ohm_m2": 9.67, "resistivity_times_mean_free_path_along_worst_axis_1e-16_ohm_m2": 12.7}, "structure": {"cell": {"a": 4.589, "c": 4.395}, "sites": [["Y", "1a", 0, 0, 0], ["Zn", "1c", 0.5, 0.5, 0], ["Sn", "2e", 0, 0.5, 0.5]], "relaxed_in": "r²SCAN", "starting_structure": "a calculated one from the Alexandria database"}, "ground_state": {"method": "r²SCAN", "program": "dft", "energy_above_hull_meV_per_atom": 106, "magnetic_order": "none"}, "notes_on_the_results": {"notes": ["The plasma frequency is 7.46 eV in the ab plane and 6.31 along c, with a root mean square of 7.10. On their own k-mesh, these sums have 0.46 states per eV and atom at the Fermi level.", "The resistivity times λ is 9.67 × 10⁻¹⁶ Ω m² in the ab plane and 12.7 along c, with a harmonic mean of 10.5.", "The remaining notes are on the crystal's structure and ground state.", "Another structure of this formula, one from the Materials Project in space group P4/nmm, lies 74 meV per atom below the crystal."]}, "run_times": {"this_property": ["r²SCAN single point with band energies, 6 runs (4 atoms, 432 k-points): from 12 s (bands at 90 k-points) to 19 s (bands at 512 k-points) on 4 vCPUs (Intel Xeon), summing to 89 s.", "r²SCAN single point with band energies (4 atoms, 432 k-points, bands at 1,320 k-points): 6 s on 16 vCPUs (AMD EPYC).", "BoltzTraP2, band interpolation and Boltzmann transport, 4 runs (4 atoms, 3 bands): from 10 s (90 irreducible k-points) to 25 s (1,320 irreducible k-points) on 4 vCPUs (AMD EPYC), summing to 56 s.", "Together these used 11 vCPU-minutes."]}}